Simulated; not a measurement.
{"property": "hyperfine couplings of a paramagnetic defect, as ESR and ENDOR would see them", "host": "cubic BN", "formula": "BN", "defect": "a vacancy of N", "symbol": "v_N", "charge": 2, "spin_S": "1/2", "method": "Every coupling is calculated by DFT, and not measured, in the plane-wave PAW program VASP 6.6.1 (a patched build), with the tensors as in Szász, Hornos, Marsman and Gali (Phys. Rev. B 88, 075202). Each is under its method's name: the screened hybrid HSE06; DD-PBE0, an unscreened hybrid with a share of 1/ε∞ = 0.224 of exact exchange (with ε∞ from r²SCAN in our DFT code); the meta-GGA r²SCAN; or the GGA PBEsol. With less exact exchange a trapped carrier tends to spread further. The cell has 216 sites, on r²SCAN's lattice from our DFT code, with the Γ point alone, a cutoff of 400 eV and the PAW files B and N. The starting structure and the spin came from an earlier search over sites, shapes and spins, in r²SCAN and HSE06 in our DFT code. HSE06 relaxed it at that spin, aiming at forces under 0.05 eV/Å. Each method was then made self-consistent at that one structure and spin, from HSE06's orbitals. The contact term includes VASP's perturbative term for the core's polarisation at B and N, which VASP finds with a GGA's potential in every method. The calculation is scalar-relativistic, with no spin–orbit coupling, and so has no g shift and no orbital term. It has no vibrations either. Nuclear spins, moments and abundances are from EasySpin's table, after Stone (IAEA INDC(NDS)-0658 and 0650).", "lab_check": "For nuclei other than transition-metal guests' own, the method passed its check against 73 measured couplings of 45 centres: HSE06's median error in a coupling's size was 7%, with 65 within 30%. DD-PBE0's was 7%, r²SCAN's 10% and PBEsol's 19%. HSE06's median error in 16 measured quadrupole couplings' sizes was 8%, and 58 of 71 centres had the point group of their source's model. Signs weren't checked, and many of the measured values were read from abstracts or from others' tables. Another 8 measured centres have no finished calculation.", "known_error": "In tests in HSE06 on a few centres, the largest coupling of the atom with the most spin changed by up to 7% in a cell twice as large (5 centres, in SiC, AlN, Si₃N₄ and HfO₂), by up to 3% with a higher cutoff and finer grids (9 centres), and by under 1% when relaxed further (10). In the first two of those tests, weaker couplings changed by up to 11% and 6%. All of those were at the Γ point. For five more centres in smaller cells of InGaZnO₄, In₂O₃ and ZnO, three of them at a mean-value point, the higher cutoff and finer grids changed none by over 4%. In narrower gaps the spin reaches further, and the errors are larger: for Se⁺ in Si, in PBEsol, 512 sites on a mesh changed the nearest Si's coupling by about 20%, and a weaker one by over a factor of two. Each PAW file was tested on a few small radicals or free ions, against all-electron X2C in PySCF in the same functional, with the coupling's operator by our own code. Each isotope below has VASP's error in a for the worst test with s-like spin, and for the worst with pure p or d spin, whose a comes from polarisation alone, where there was such a test. Those errors are percentages of the all-electron HSE06 value, and a positive one lies on the side away from zero. With p or d spin, much of r²SCAN's and PBEsol's difference from HSE06 in a is this error in the core's treatment, so b and the atoms' spins compare the functionals more fairly. The field gradients weren't tested in that way. Quadrupole couplings of B, Zn, Ga, Ge and In may be somewhat off. Searching 61 defects again, with three times the random moves, found a lower state at 7 of their 183 stable charges (4%).", "definitions": "Couplings are for H = S·A·I, with the state's whole spin S, and include the sign of the isotope's magnetic moment. The isotropic part a is the contact term. The axial part b is half of the dipolar principal value of largest size, so an axial tensor has a + 2b along its axis and a − b across it. At g = 2, 28.0 MHz splits a line by 1 mT. Vzz is the electric field gradient's principal value of largest size, and η is |Vxx − Vyy|/|Vzz|. In the methods other than HSE06, b and Vzz are from the principal values whose axes lie nearest to HSE06's. An atom's spin is the net spin, in electrons, of all the space that is nearer to it than to any other atom, so a vacancy's is shared among its neighbours. The parts by angular momentum are those within its PAW sphere, which misses much of a diffuse orbital and can take in some of a neighbour's. Places are in Å from the defect's middle. They and the axes are in the Cartesian frame of the primitive cell below. A small v is a vacancy.", "structure_in_HSE06": {"in_words": "A 4-fold site of N is empty.", "atoms_as_element_x_y_z_spin": ["B -1.04 -1.04 -1.04 0.18", "B -1.04 1.04 1.04 0.18", "B 1.04 -1.04 1.04 0.18", "B 1.04 1.04 -1.04 0.18"]}, "spin_on_all_atoms_by_element": {"HSE06": {"B": 0.81, "N": 0.19}, "DD-PBE0": {"B": 0.81, "N": 0.19}, "r²SCAN": {"B": 0.81, "N": 0.19}, "PBEsol": {"B": 0.79, "N": 0.21}}, "isotopes": {"¹¹B": {"I": "3/2", "γ/2π_MHz/T": 13.663, "Q_barn": 0.04059, "natural_abundance_percent": 80.1, "tests_on_radicals": {"with s-like spin": {"all_electron_a_in_HSE06_MHz": 375, "VASP's_error_percent": {"HSE06": 1, "r²SCAN": 2, "PBEsol": 4}}, "with pure p spin": {"all_electron_a_in_HSE06_MHz": -22.0, "VASP's_error_percent": {"HSE06": 99, "r²SCAN": -81, "PBEsol": 5}}, "VASP's_error_in_b_in_HSE06_percent": 2}}, "¹⁴N": {"I": "1", "γ/2π_MHz/T": 3.078, "Q_barn": 0.02044, "natural_abundance_percent": 99.632, "tests_on_radicals": {"with s-like spin": {"all_electron_a_in_HSE06_MHz": 127, "VASP's_error_percent": {"HSE06": 2, "r²SCAN": 13, "PBEsol": 5}}, "with pure p spin": {"all_electron_a_in_HSE06_MHz": 26.2, "VASP's_error_percent": {"HSE06": 6, "r²SCAN": 67, "PBEsol": 22}}, "VASP's_error_in_b_in_HSE06_percent": 3}}}, "about_the_shells": "No symmetry was imposed on the runs. The approximate point group has those of the crystal's operations that keep the nearby atoms within 0.07 Å (0.2 Å in a flexible network, if its bonds match), and the main spins and their couplings within 15%, in HSE06 or on a mesh if one was run. Spins and tensors are averaged over it, since the supercell and its k-point often have less symmetry than the defect. Where they split like nuclei by more than that, the group found is too low. A shell is the nuclei of one element that lie about as far from the defect's middle and whose principal values match within about 5% of the largest, by symmetry or by chance. Its values are their mean, and its place, neighbours and axis are those of one of them. Only the defect's own atoms, those with the most spin and the most strongly coupled are given, and none that lies nearly as close to the defect's image in the next cell. The values are for one frozen structure, whose spin can be gathered on fewer atoms than ESR finds. A real centre that hops or tunnels between like distortions shows their average, and one on another of the host's sites may differ.", "approximate_point_group": "Td", "shells": [{"nucleus": "¹¹B", "count": 4, "role": "the one with the most spin in HSE06", "place_Å": "1.04 -1.04 1.04", "neighbours": "3 N at 1.49 Å", "spin_on_each_atom": {"HSE06": 0.176, "DD-PBE0": 0.175, "r²SCAN": 0.174, "PBEsol": 0.166}, "spin_in_its_sphere_in_HSE06": {"s": 0.005, "p": 0.066}, "isotropic_a_MHz": {"HSE06": 11.6, "DD-PBE0": 11.8, "r²SCAN": 20.7, "PBEsol": 11.4}, "core's_part_of_a_in_HSE06_MHz": -11.7, "axial_b_MHz": {"HSE06": 9.68, "DD-PBE0": 9.72, "r²SCAN": 9.87, "PBEsol": 9.59}, "principal_values_in_HSE06_MHz": [30.9, 1.88, 1.88], "axis_of_b_in_HSE06": "0.58 -0.58 0.58", "quadrupole_coupling_eQVzz/h_MHz": {"HSE06": 3.65, "DD-PBE0": 3.64, "r²SCAN": 3.57, "PBEsol": 3.34}, "η_in_HSE06": 0.0}, {"nucleus": "¹¹B", "count": 12, "place_Å": "2.73 -2.73 0.92", "from_the_nearest_atom_with_the_most_spin_Å": 2.39, "neighbours": "4 N at 1.54 to 1.61 Å", "spin_on_each_atom": {"HSE06": 0.005, "DD-PBE0": 0.005, "r²SCAN": 0.005, "PBEsol": 0.006}, "spin_in_its_sphere_in_HSE06": {"s": 0.001, "p": 0.003}, "isotropic_a_MHz": {"HSE06": 3.76, "DD-PBE0": 3.76, "r²SCAN": 4.21, "PBEsol": 3.58}, "core's_part_of_a_in_HSE06_MHz": -0.39, "axial_b_MHz": {"HSE06": 0.72, "DD-PBE0": 0.73, "r²SCAN": 0.76, "PBEsol": 0.74}, "principal_values_in_HSE06_MHz": [5.21, 3.12, 2.96], "axis_of_b_in_HSE06": "-0.59 0.59 -0.54", "quadrupole_coupling_eQVzz/h_MHz": {"HSE06": 0.77, "DD-PBE0": 0.77, "r²SCAN": 0.78, "PBEsol": 0.75}, "η_in_HSE06": 0.22}, {"nucleus": "¹¹B", "count": 12, "place_Å": "0.90 2.72 0.90", "from_the_nearest_atom_with_the_most_spin_Å": 2.57, "neighbours": "4 N at 1.55 to 1.57 Å", "spin_on_each_atom": {"HSE06": 0.003, "DD-PBE0": 0.003, "r²SCAN": 0.003, "PBEsol": 0.003}, "spin_in_its_sphere_in_HSE06": {"s": 0.001, "p": 0.001}, "isotropic_a_MHz": {"HSE06": 2.51, "DD-PBE0": 2.51, "r²SCAN": 2.94, "PBEsol": 2.49}, "core's_part_of_a_in_HSE06_MHz": -0.15, "axial_b_MHz": {"HSE06": 0.67, "DD-PBE0": 0.67, "r²SCAN": 0.68, "PBEsol": 0.62}, "principal_values_in_HSE06_MHz": [3.85, 1.85, 1.81], "axis_of_b_in_HSE06": "0.19 0.96 0.19", "quadrupole_coupling_eQVzz/h_MHz": {"HSE06": 0.36, "DD-PBE0": 0.36, "r²SCAN": 0.36, "PBEsol": 0.34}, "η_in_HSE06": 0.96}, {"nucleus": "¹⁴N", "count": 12, "place_Å": "1.79 -1.79 0.00", "from_the_nearest_atom_with_the_most_spin_Å": 1.49, "neighbours": "4 B at 1.49 to 1.61 Å", "spin_on_each_atom": {"HSE06": 0.013, "DD-PBE0": 0.013, "r²SCAN": 0.013, "PBEsol": 0.014}, "spin_in_its_sphere_in_HSE06": {"p": 0.006}, "isotropic_a_MHz": {"HSE06": -0.25, "DD-PBE0": -0.28, "r²SCAN": 0.47, "PBEsol": -0.61}, "core's_part_of_a_in_HSE06_MHz": -0.55, "axial_b_MHz": {"HSE06": 0.95, "DD-PBE0": 0.96, "r²SCAN": 1.05, "PBEsol": 0.97}, "principal_values_in_HSE06_MHz": [1.65, -1.28, -1.11], "axis_of_b_in_HSE06": "0.71 -0.71 0.00", "quadrupole_coupling_eQVzz/h_MHz": {"HSE06": -0.53, "DD-PBE0": -0.53, "r²SCAN": -0.55, "PBEsol": -0.52}, "η_in_HSE06": 0.34}, {"nucleus": "¹⁴N", "count": 12, "place_Å": "3.61 -3.61 0.00", "from_the_nearest_atom_with_the_most_spin_Å": 3.78, "neighbours": "4 B at 1.54 to 1.57 Å", "spin_on_each_atom": {"HSE06": 0.002, "DD-PBE0": 0.002, "r²SCAN": 0.002, "PBEsol": 0.003}, "spin_in_its_sphere_in_HSE06": {"p": 0.001}, "isotropic_a_MHz": {"HSE06": 1.05, "DD-PBE0": 1.05, "r²SCAN": 1.14, "PBEsol": 1.13}, "core's_part_of_a_in_HSE06_MHz": -0.09, "axial_b_MHz": {"HSE06": 0.14, "DD-PBE0": 0.14, "r²SCAN": 0.16, "PBEsol": 0.17}, "principal_values_in_HSE06_MHz": [1.34, 0.92, 0.89], "axis_of_b_in_HSE06": "0.70 -0.70 -0.17", "quadrupole_coupling_eQVzz/h_MHz": {"HSE06": 0.14, "DD-PBE0": 0.14, "r²SCAN": 0.14, "PBEsol": 0.13}, "η_in_HSE06": 0.33}], "agreement_between_methods": {"about": "Each is against HSE06. The overlap is 1 − Σ|s − s′|/Σ(|s| + |s′|) over all atoms, and is 1 where their spins are the same. The counts and the mean are over the shells above that have a principal value of 5 MHz or more in HSE06, and the mean is of the changes' sizes, in the principal value whose axis lies nearest to that of HSE06's largest. DD-PBE0 has nearly HSE06's share of exact exchange in this host, so their agreement is little test.", "DD-PBE0": {"overlap_of_the_atoms'_spins": 1.0, "shells_with_the_same_sign_of_a": "2 of 2", "same_strongest_shell": true, "mean_change_in_the_largest_principal_value_percent": 1}, "r²SCAN": {"overlap_of_the_atoms'_spins": 0.99, "shells_with_the_same_sign_of_a": "2 of 2", "same_strongest_shell": true, "mean_change_in_the_largest_principal_value_percent": 20}, "PBEsol": {"overlap_of_the_atoms'_spins": 0.96, "shells_with_the_same_sign_of_a": "2 of 2", "same_strongest_shell": true, "mean_change_in_the_largest_principal_value_percent": 2}}, "host_crystal": {"space_group": "F-43m", "primitive_cell_Å": ["1.8049 -1.8049 0.0000", "-1.8049 0.0000 -1.8049", "1.8049 1.8049 0.0000"], "supercell_matrix": [[-3, 0, 3], [-3, 0, -3], [-3, -6, -3]], "nearest_image_Å": 10.8}, "run_times": ["a rough start in PBEsol or PBEsol+U, an HSE06 relaxation, and the couplings in HSE06 and then in the three other methods, in VASP (215 atoms): 717 s on 16 vCPUs (Intel Xeon)."]}